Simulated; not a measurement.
{"formula": "Y2SiO4Se", "space_group": "Pbcm", "property": "Bader charges", "method": {"name": "r²SCAN, with Bader's analysis of the density", "program": "our DFT code", "known_error": "In our tests on over 100 crystals, our DFT code's and VASP's mean charges of an element differed by 0.01 e in the median, and by about 0.3 e at most, in perchlorates, where our DFT code's match a calculation with all the electrons."}, "notes": ["A Bader charge is not an oxidation state: in a salt it's usually smaller, and in an alloy it also counts how the atoms share the space.", "Our own script averages the atoms' charges, and gives any maximum of the density on a bond between two like atoms of a non-metal or metalloid to those atoms.", "The remaining notes are on the crystal's structure and ground state.", "The gap in r²SCAN is typically 20 to 30% too narrow, by our tests."], "structure": {"cell": {"a": 6.01, "b": 6.942, "c": 10.796}, "sites": [["Y", "4c", 0.1082, 0.25, 0], ["Y", "4d", 0.3688, 0.5292, 0.25], ["Si", "4c", 0.6128, 0.25, 0], ["O", "8e", 0.2244, 0.5693, 0.0315], ["O", "8e", 0.4467, 0.2396, 0.6201], ["Se", "4d", 0.0751, 0.8738, 0.25]], "relaxed_in": "r²SCAN", "starting_structure": "a calculated one from the Open Quantum Materials Database"}, "values": {"mean_charges_e": {"Y": 2.22, "Si": 3.3, "O": -1.61, "Se": -1.3}, "mean_basin_volumes_Å3": {"Y": 12.9, "Si": 2.7, "O": 13.4, "Se": 30.6}}, "ground_state": {"method": "r²SCAN", "program": "our DFT code", "energy_above_hull_meV_per_atom": 0, "magnetic_order": "none"}, "run_times": {"this_property": ["Our DFT code, r²SCAN single point with Bader charges (32 atoms, 90 k-points): 20 s on 16 vCPUs (AMD EPYC)."]}}